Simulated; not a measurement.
{"formula": "LaMg11In", "space_group": "C2/m", "property": "electric field gradients and quadrupole couplings", "method": {"name": "r²SCAN", "program": "dft", "known_error": "In our tests on 74 crystals, 83 quadrupole couplings of various elements lay typically 10% from the measured ones, and within 25% four times in five, though small ones can be far off."}, "notes": ["The gradients are for atoms at rest. Vzz is the tensor's principal value of largest size. A coupling is the size of eQVzz/h, for the isotope's tabulated quadrupole moment Q (Stone, IAEA, INDC(NDS)-0833, 2021). A site's number counts its element's sites in the structure's order.", "Spin–orbit coupling is left out, which can move the gradients at and beside In. In our tests it moved some heavy elements' by next to nothing, and Bi's in Bi₂Se₃ by over half."], "caution": "Some of these results are doubtful; see the notes after them.", "values": {"sites": {"La": {"Vzz_1e21_V_per_m2": 3.79, "asymmetry": 0.31, "isotope": "139La", "quadrupole_coupling_size_MHz": 18.9, "highest_NQR_line_MHz": 4.01}, "Mg1": {"Vzz_1e21_V_per_m2": 0.4, "asymmetry": 0.9, "isotope": "25Mg", "quadrupole_coupling_size_MHz": 1.94, "highest_NQR_line_MHz": 0.521}, "Mg2": {"Vzz_1e21_V_per_m2": 0.51, "asymmetry": 0.23, "isotope": "25Mg", "quadrupole_coupling_size_MHz": 2.48, "highest_NQR_line_MHz": 0.735}, "Mg3": {"Vzz_1e21_V_per_m2": 0.53, "asymmetry": 0.49, "isotope": "25Mg", "quadrupole_coupling_size_MHz": 2.57, "highest_NQR_line_MHz": 0.737}, "Mg4": {"Vzz_1e21_V_per_m2": 0.56, "asymmetry": 0.56, "isotope": "25Mg", "quadrupole_coupling_size_MHz": 2.69, "highest_NQR_line_MHz": 0.765}, "In": {"Vzz_1e21_V_per_m2": -3.83, "asymmetry": 0.82, "Vzz_axis": "at 53° to its shortest bond (to Mg)", "isotope": "115In", "quadrupole_coupling_size_MHz": 71.5, "highest_NQR_line_MHz": 11.2}}}, "structure": {"cell": {"a": 5.89, "b": 14.6, "c": 7.804, "beta": 111.84}, "sites": [["La", "2a", 0, 0, 0], ["Mg", "2c", 0, 0, 0.5], ["Mg", "4e", 0.25, 0.25, 0], ["Mg", "8j", 0.1085, 0.3933, 0.2146], ["Mg", "8j", 0.1736, 0.1764, 0.3539], ["In", "2d", 0, 0.5, 0.5]], "relaxed_in": "r²SCAN", "starting_structure": "a calculated one from the Alexandria database"}, "ground_state": {"method": "r²SCAN", "program": "dft", "energy_above_hull_meV_per_atom": 10, "magnetic_order": "none"}, "notes_on_the_results": {"notes": ["At In, a coarser mesh of k-points changes the gradient by 6%.", "By Löwdin's projections, In's p orbital along the axis of Vzz holds 1.29 electrons, and the two across it 1.25 each on average. These counts move charge from anions to cations, so they compare only between sites with like neighbours, and to about 0.03 electron. In our tests an imbalance of under 0.2 electron followed the gradient poorly.", "At La, Mg1, Mg2, Mg3 and Mg4, a coarser mesh of k-points may change the gradient by up to a quarter, or by 0.04 × 10²¹ V/m² where it is small.", "Where the asymmetry is near 1, Vzz's sign and axis say little."]}, "run_times": {"this_property": ["r²SCAN single point with electric field gradients, 2 runs (13 atoms): 15 s (375 k-points) and 25 s (768 k-points) on 16 vCPUs (AMD EPYC).", "r²SCAN single point (13 atoms, 375 k-points): 20 s on 16 vCPUs (AMD EPYC).", "Together these used 16 vCPU-minutes."]}}